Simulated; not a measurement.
{"formula": "Sr2ZnGeSi2", "space_group": "P6_3/mmc", "property": "orbital make-up of the electronic states", "method": {"name": "r²SCAN, with Löwdin's projections of the states", "program": "our DFT code", "known_error": "In our tests on 61 crystals, our DFT code and VASP agreed within 0.05 eV on a centre and 1 point on a share nine times in ten, but another choice of orbitals often changes a share by 10 to 60% of itself, and typically moves a centre by 0.1 eV, or by 0.3 for an early metal's d and 0.7 for a metal's p."}, "notes": ["Our DFT code projects the states on free atoms' orbitals, made orthogonal by Löwdin's method, and our own script averages over energy, so counts and shares are approximate.", "A shell's centre is the mean energy of the middle 80% of its filled states, over all its element's atoms, and its marks are the means around their 10% and 90% points. Its count includes its share of the bonds, so a formally empty shell has one too.", "In our tests against measurement (in arXiv:1505.05245 and arXiv:2007.11150), r²SCAN put the d states of Zn and Cd 1.6 to 3.2 eV too high.", "Energies are from the Fermi level, and states are counted down to −17 eV. A shell may have gaps between its marks, so its centre is a mean and needn't be a level. Weight in a distant band can pull a mark far out, and the centre too.", "Densities of states are of both spins, and are converged to about 5%, except beside narrow peaks and in dips. Those at the Fermi level are averaged over about 0.1 eV, so beside a steep edge they take in its tail.", "The rest of the states lies in shells that aren't named, such as most elements' outer s, or in no orbital, as between the atoms. Most metals' empty p shells aren't projected on, so their neighbours' counts and shares take in part of that weight.", "The empty d shell of Sr is projected on for the shares, and not for the counts.", "The d shell of Sr is wide enough to take in part of the neighbours' states, so its weight at the Fermi level can be too high."], "values": {"filled_shells": {"Zn 3d": {"electrons_per_atom": 10.0, "centre_eV": -7.49, "lower_mark_eV": -7.8, "upper_mark_eV": -7.2}, "Ge 4s": {"electrons_per_atom": 1.7, "centre_eV": -8.45, "lower_mark_eV": -9.7, "upper_mark_eV": -4.1}, "Ge 4p": {"electrons_per_atom": 4.2, "centre_eV": -2.06, "lower_mark_eV": -5.1, "upper_mark_eV": -0.8}, "Si 3p": {"electrons_per_atom": 3.2, "centre_eV": -3.36, "lower_mark_eV": -7.7, "upper_mark_eV": -0.9}}, "states_at_the_fermi_level_per_eV_per_atom": 0.33, "mean_states_per_eV_per_atom_in_ranges_from_the_fermi_level": {"−1.5 to 0 eV": 0.42, "−0.3 to 0 eV": 0.34, "0 to 0.3 eV": 0.27, "0 to 1.5 eV": 0.31}, "shares_at_the_fermi_level_percent": {"Sr 4d": 31, "Si 3p": 28, "Ge 4p": 19, "Zn 3d": 1, "the rest": 20}, "states_at_the_fermi_level_per_eV_per_atom_of_its_element": {"Sr 4d": 0.31, "Zn 3d": 0.017, "Ge 4s": 0.008, "Ge 4p": 0.37, "Si 3p": 0.28}}, "structure": {"cell": {"a": 4.181, "c": 18.853}, "sites": [["Sr", "4e", 0, 0, 0.1276], ["Zn", "2c", "1/3", "2/3", 0.25], ["Ge", "2d", "1/3", "2/3", 0.75], ["Si", "4f", "1/3", "2/3", 0.0165]], "relaxed_in": "r²SCAN", "starting_structure": "a calculated one, made by putting other elements into a structure from the Materials Project or the Crystallography Open Database and relaxing it with the learned potential PET-OMat"}, "ground_state": {"method": "r²SCAN", "program": "our DFT code", "energy_above_hull_meV_per_atom": 43, "magnetic_order": "none"}, "notes_on_the_results": {"notes": ["Within 1.5 eV of the Fermi level the density of states, per eV and atom and averaged over about 0.1 eV, is highest (0.81) at −0.95 eV. It stays above half of that from −1.13 to −0.78 eV. Within 1.5 eV of the Fermi level it is lowest (0.24) at +0.30 eV."]}, "run_times": {"this_property": ["Our DFT code, r²SCAN single point with density of states, 2 runs (12 atoms, 300 k-points, 1,296-point k-mesh for the density of states): 16 to 18 s each on 16 vCPUs (AMD EPYC).", "Of these, the runs added for the analysis of the shells (methods run: r²SCAN) used 4.8 vCPU-minutes.", "Of these, the runs added for the analysis of the Fermi level (methods run: r²SCAN) used 4.3 vCPU-minutes.", "A calculation may also rest on runs that weren't added for it."]}}